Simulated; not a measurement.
{"title": "SiH₃CH₃(g) → SiH₂CH₃* + H*, at neighbouring atoms of two dimers in one row (bare Si and bare Ge) on Si(001)-2×1", "sort": "dissociative adsorption", "process": "epitaxy on Si from the vapour, or its doping, pretreatment or contamination", "equation": "SiH₃CH₃(g) → SiH₂CH₃* + H*", "surface": "Si(001)-2×1: rows of dimers, eight to a cell. It is clean. The site is neighbouring atoms of two dimers in one row (Si and Ge), which are bare. In the equation, * marks a group on the surface.", "molecules": ["methylsilane"], "series": [{"series": "dissociative adsorption, as the site's atoms change (reaction: SiH₃CH₃(g) → SiH₂CH₃* + H*; crystal: Si; face: (001)-2×1; cover of the other sites: none; site: neighbouring atoms of two dimers in one row)", "what_changes": "the site's atoms", "here": "at neighbouring atoms of two dimers in one row (bare Si and bare Ge)"}, {"series": "dissociative adsorption, as the reaction changes (crystal: Si; face: (001)-2×1; cover of the other sites: none; at neighbouring atoms of two dimers in one row (bare Si and bare Ge))", "what_changes": "the reaction", "here": "SiH₃CH₃(g) → SiH₂CH₃* + H*"}, {"series": "dissociative adsorption, as the site changes (reaction: SiH₃CH₃(g) → SiH₂CH₃* + H*; crystal: Si; face: (001)-2×1; cover of the other sites: none; site's atoms: Si and Ge)", "what_changes": "the site", "here": "at neighbouring atoms of two dimers in one row (bare Si and bare Ge)"}], "method": {"slab": "The slab has 7 atomic layers, and was built at the bulk's r²SCAN+rVV10 lattice constants. Its lowest two layers are held, as is the underside's ending of H. The top's reconstruction and cover were chosen, and weren't tested against others. For this record DFT relaxed all but the 64 held atoms of the slab's 144 (GeSi₁₁₁H₃₂), in a periodic cell of 15.37 by 15.37 Å at 90° (2.36 nm²) that is 27.5 Å high.", "dft": "Plane-wave PAW DFT in our DFT code, with a cutoff of 510 eV (around which the plane waves fade out), the single k-point (0.25, 0.25), Gaussian smearing of 0.02 eV and a dipole correction. Each gas is one molecule in a box, at the same cutoff. Structures were converged on r²SCAN+rVV10's own forces, to 0.03 eV/Å unless a doubt says otherwise, by our optimiser, in which a learned potential only chooses the next point. Each energy is then a single point with a search for lower electronic states, magnetic ones included. The values in HSE06-D3(BJ), rev-vdW-DF2 and RPBE are such single points on r²SCAN+rVV10's structures, and not those methods' own minima or saddles. RPBE has no dispersion term, so can put a state that dispersion binds, as it does a large adsorbed molecule, far too high.", "search": "Paths were searched with the potential PET-MAD (PET-MAD-S 1.6, learned from r²SCAN without spin), with D3(BJ) added. From 2 choices of reacting atoms it relaxed 103 poses with the bonds half made, tried to climb from 20 of them to saddles, and drove the bonds from 10 other starts, and found 5 paths, repeats included. The choices were of these sorts: SiH₂CH₃ goes to the Si atom and H to the Ge atom; SiH₂CH₃ goes to the Ge atom and H to the Si atom. 2 of the lowest paths were then tried in DFT. The record gives one that runs downhill from the gas if there is one, and otherwise the lowest, preferring those without side reactions. Each saddle has a negative curvature in DFT, and was followed down on both sides. A lower path, or another reaction altogether, may exist. Any barrier between the gas and the path's start wasn't searched for in DFT.", "zero_point_terms": "They are harmonic, from the vibrations of 15 atoms at and around the reacting bonds, with all the others held. Each is for r²SCAN+rVV10's own states, and needn't suit a method whose value is between others.", "warnings": "The optimiser's points go through the program's interface for dynamics, which can warn of a trajectory's energy whenever the search jumps to an unrelated structure. A real change of electronic state at a given structure shows against its single point, and is then listed as a doubt."}, "known_errors": ["This sort of step missed our check against measurements. Against 3 measured activation energies of hydrides' and HCl's sticking on Si(001) and Ge(001), with zero-point terms added and the lowest of our mechanisms for each, r²SCAN+rVV10 was off by 0.33 eV on average (98% of their mean size), and too low in each. On the same structures the error was 0.26 eV (77%) in HSE06-D3(BJ), 0.21 eV (62%) in rev-vdW-DF2, 0.19 eV (57%) in RPBE. An apparent activation energy of sticking is only a rough measure of the saddle's energy from the gas.", "In 94 random steps of this kind, a second search with two to four times the tries found a path more than 0.1 eV lower, or one with no barrier, in 6, where barriers averaged 1.0 eV. Six slower ones hadn't ended, and neither search can find a mechanism that wasn't among its routes.", "On our structures, mostly of non-metals, VASP's single points repeated 133 of r²SCAN+rVV10's barriers to 0.008 eV on average (1% of their mean size), and 159 reaction energies to 0.012 eV (1%). A finer k-mesh moved such values by under 0.01 eV on average (under 1%), and by 0.17 eV at most.", "Energies are electronic ones, extrapolated to no smearing, with no zero-point, thermal or entropy terms and no spin–orbit coupling. They hold for this slab and coverage, and the slab's size wasn't varied for this case."], "doubts": ["Some of these results are doubtful; see the notes after them."], "reacting_bonds": {"site_and_mechanism": "SiH₂CH₃ goes to the Ge atom and H to the Si atom", "bonds_to_form": ["Si145–Ge15", "H150–Si11"], "bonds_to_break": ["Si145–H150"]}, "outcome": "One saddle was found on the path.", "values": [{"quantity": "barrier", "definition": "The energy of the saddle less that of the path's start.", "eV": {"r²SCAN+rVV10": 0.54, "HSE06-D3(BJ)": 0.62, "rev-vdW-DF2": 0.55, "RPBE": 0.59}, "agreement": "The slab's 3 methods with dispersion span 0.08 eV, or 15% of r²SCAN+rVV10's value.", "zero_point_term_to_add_eV": {"r²SCAN+rVV10": -0.06}}, {"quantity": "saddle's energy from the gas", "definition": "The energy of the saddle less that of the reactants apart. It's negative where the saddle lies below the gas's level.", "eV": {"r²SCAN+rVV10": -0.03, "HSE06-D3(BJ)": -0.05, "rev-vdW-DF2": 0.05, "RPBE": 0.59}, "agreement": "The slab's 3 methods with dispersion disagree on the sign, and span 0.10 eV.", "zero_point_term_to_add_eV": {"r²SCAN+rVV10": -0.03}}, {"quantity": "reverse barrier", "definition": "The energy of the saddle less that of the path's end.", "eV": {"r²SCAN+rVV10": 1.92, "HSE06-D3(BJ)": 1.92, "rev-vdW-DF2": 1.52, "RPBE": 1.53}, "agreement": "The slab's 3 methods with dispersion span 0.40 eV, or 21% of r²SCAN+rVV10's value.", "zero_point_term_to_add_eV": {"r²SCAN+rVV10": -0.07}}, {"quantity": "adsorption energy", "definition": "The energy of the path's start less that of the reactants apart. It's negative where the gas binds, before it reacts. Only places near the reacting sites were searched.", "eV": {"r²SCAN+rVV10": -0.57, "HSE06-D3(BJ)": -0.67, "rev-vdW-DF2": -0.5, "RPBE": 0.0}, "agreement": "The slab's 3 methods with dispersion agree on the sign, and span 0.17 eV, or 30% of r²SCAN+rVV10's value.", "zero_point_term_to_add_eV": {"r²SCAN+rVV10": 0.02}}, {"quantity": "reaction energy", "definition": "The energy of the path's end less that of the reactants apart. It's negative where the step releases energy. The product is the minimum in which this path ends, relaxed again from a start with unpaired spins, and may not be the lowest.", "eV": {"r²SCAN+rVV10": -1.94, "HSE06-D3(BJ)": -1.98, "rev-vdW-DF2": -1.47, "RPBE": -0.93}, "agreement": "The slab's 3 methods with dispersion agree on the sign, and span 0.51 eV, or 26% of r²SCAN+rVV10's value. RPBE, without dispersion, has the same sign as r²SCAN+rVV10.", "zero_point_term_to_add_eV": {"r²SCAN+rVV10": 0.04}}], "rate_constants": {"about": "log₁₀ of rates in s⁻¹ over one saddle at one site, by harmonic transition-state theory. Each takes its method's energies, and r²SCAN+rVV10's quantum vibrations of the atoms that the zero-point terms cover, with those under 50 cm⁻¹ raised to that. The spread is that of the methods with dispersion. It isn't the whole error, since tunnelling, other paths, anharmonic motion and the other atoms' entropy are left out. None is given where a barrier is too low for the theory, or from a molecule that the method binds by under 3kT. They haven't been checked against measurements, and aren't rates of growth or etching.", "tables": [{"of": "From the gas over the saddle. It's for a free site and an ideal gas at 1 Torr, and holds while adsorbed molecules mostly desorb again. None is given where they would mostly fill the site.", "rates": [{"celsius": 400, "log10_per_second": {"r²SCAN+rVV10": 1.7, "HSE06-D3(BJ)": 1.9, "rev-vdW-DF2": 1.2, "RPBE": -2.9}, "spread_in_decades": 0.7}, {"celsius": 600, "log10_per_second": {"r²SCAN+rVV10": 1.8, "HSE06-D3(BJ)": 2.0, "rev-vdW-DF2": 1.4, "RPBE": -1.8}, "spread_in_decades": 0.6}, {"celsius": 800, "log10_per_second": {"r²SCAN+rVV10": 1.9, "HSE06-D3(BJ)": 2.0, "rev-vdW-DF2": 1.6, "RPBE": -1.0}, "spread_in_decades": 0.4}, {"celsius": 1000, "log10_per_second": {"r²SCAN+rVV10": 2.0, "HSE06-D3(BJ)": 2.1, "rev-vdW-DF2": 1.7, "RPBE": -0.4}, "spread_in_decades": 0.4}]}, {"of": "From the path's start over the saddle. The molecule can desorb instead, so this doesn't rank gases by how readily they react.", "rates": [{"celsius": 400, "log10_per_second": {"r²SCAN+rVV10": 8.3, "HSE06-D3(BJ)": 7.7, "rev-vdW-DF2": 8.2, "RPBE": null}, "spread_in_decades": 0.6}, {"celsius": 600, "log10_per_second": {"r²SCAN+rVV10": 9.2, "HSE06-D3(BJ)": 8.7, "rev-vdW-DF2": 9.1, "RPBE": null}, "spread_in_decades": 0.5}, {"celsius": 800, "log10_per_second": {"r²SCAN+rVV10": 9.7, "HSE06-D3(BJ)": 9.4, "rev-vdW-DF2": 9.7, "RPBE": null}, "spread_in_decades": 0.3}, {"celsius": 1000, "log10_per_second": {"r²SCAN+rVV10": 10.1, "HSE06-D3(BJ)": 9.8, "rev-vdW-DF2": 10.1, "RPBE": null}, "spread_in_decades": 0.3}]}, {"of": "Backwards from the path's end over the saddle.", "rates": [{"celsius": 400, "log10_per_second": {"r²SCAN+rVV10": -1.3, "HSE06-D3(BJ)": -1.4, "rev-vdW-DF2": 1.6, "RPBE": 1.6}, "spread_in_decades": 3.0}, {"celsius": 600, "log10_per_second": {"r²SCAN+rVV10": 1.9, "HSE06-D3(BJ)": 1.9, "rev-vdW-DF2": 4.2, "RPBE": 4.1}, "spread_in_decades": 2.3}, {"celsius": 800, "log10_per_second": {"r²SCAN+rVV10": 3.9, "HSE06-D3(BJ)": 3.9, "rev-vdW-DF2": 5.8, "RPBE": 5.7}, "spread_in_decades": 1.9}, {"celsius": 1000, "log10_per_second": {"r²SCAN+rVV10": 5.3, "HSE06-D3(BJ)": 5.3, "rev-vdW-DF2": 6.9, "RPBE": 6.8}, "spread_in_decades": 1.6}]}]}, "notes": ["HSE06-D3(BJ)'s values are less sure, since the program warned of the surface before the step, the path's start, the saddle and the path's end (dispersion reference change)."], "states": {"about": "All of these are r²SCAN+rVV10's, unless a key names another method. An atom's number is its place in the cell, and a bonded neighbour is any atom within about 1.3 times the sum of the covalent radii, which at a saddle can be a mere contact. Energies count from the surface before the step, with any arriving gas far away. An imaginary wavenumber is from DFT's curvature along a direction that the optimiser's model gave, so its size is a lower limit. Stiff vibrations are the harmonic ones above 1300 cm⁻¹, of the atoms around the reacting bonds alone. Bader's charges are left out where their basins were doubtful, and on a slab with covalent bonds between like atoms, where their signs can mislead. Löwdin's are on another scale, and are too positive by the electrons that their orbitals miss, as their mean shows. Atoms' moments are Hirshfeld's. A slab's gap and edges are those of the whole thin slab at its k-points, surface states and underside included, so they aren't the material's own. Those points omit Γ, so they can overstate even the slab's gap, and serve only to compare states. Where a molecule has no bound empty level, its LUMO is a state of its box. The dipole is the whole cell's, and is positive where its positive end is on top.", "in_order": [{"state": "the surface before the step", "is": "a minimum", "bonded_neighbours_Å": {"Si11": "Si27 2.32, Si23 2.33, Si12 2.34", "Ge15": "Si16 2.45, Si27 2.47, Si31 2.47"}, "loewdin_charges_e": {"Si11": 0.24, "Ge15": -0.16, "mean of all atoms": 0.04}, "gap_eV": {"r²SCAN+rVV10": 0.59, "HSE06-D3(BJ)": 0.97}, "band_edges_from_the_vacuum_eV": {"r²SCAN+rVV10": {"highest_filled": -5.33, "lowest_empty": -4.74}, "HSE06-D3(BJ)": {"highest_filled": -5.49, "lowest_empty": -4.53}}, "dipole_e_Å": -0.3}, {"state": "the arriving gas", "is": "a molecule of SiCH₆", "lengths_Å": {"Si145–H150": 1.48}, "stiff_vibrations_per_cm": [1457, 1458, 2216, 2217, 2221, 3039, 3117, 3118], "bonded_neighbours_Å": {"Si145": "H152 1.48, H151 1.48, H150 1.48, C146 1.87", "H150": "Si145 1.48"}, "loewdin_charges_e": {"Si145": 0.74, "H150": -0.1, "mean of all atoms": 0.04}, "homo_lumo_gap_eV": {"r²SCAN+rVV10": 8.06, "HSE06-D3(BJ)": 8.33}}, {"state": "the path's start", "is": "a minimum", "energy_eV": -0.57, "lengths_Å": {"Si145–Ge15": 4.04, "H150–Si11": 1.75, "Si145–H150": 1.56}, "stiff_vibrations_per_cm": [1435, 1439, 1861, 2245, 2275, 3026, 3107, 3118], "bonded_neighbours_Å": {"Si11": "H150 1.75, Si27 2.35, Si23 2.35, Si12 2.40", "Ge15": "Si16 2.44, Si31 2.46, Si27 2.47", "Si145": "H151 1.47, H152 1.48, H150 1.56, C146 1.85", "H150": "Si145 1.56, Si11 1.75"}, "loewdin_charges_e": {"Si11": 0.24, "Ge15": -0.23, "Si145": 0.86, "H150": -0.1, "mean of all atoms": 0.04}, "gap_eV": {"r²SCAN+rVV10": 0.62, "HSE06-D3(BJ)": 1.0}, "dipole_e_Å": 0.19}, {"state": "the saddle", "is": "a saddle", "energy_eV": -0.03, "lengths_Å": {"Si145–Ge15": 2.87, "H150–Si11": 1.68, "Si145–H150": 1.77}, "angles_deg": {"H150–Si145–Ge15": 74, "Si145–H150–Si11": 168}, "imaginary_wavenumber_per_cm": 225, "stiff_vibrations_per_cm": [1414, 1440, 1446, 2160, 2205, 3014, 3088, 3115], "bonded_neighbours_Å": {"Si11": "H150 1.68, Si27 2.33, Si23 2.39, Si12 2.43", "Ge15": "Si27 2.40, Si16 2.43, Si31 2.46, Si145 2.87", "Si145": "H151 1.48, H152 1.49, H150 1.77, C146 1.87, Ge15 2.87", "H150": "Si11 1.68, Si145 1.77"}, "loewdin_charges_e": {"Si11": 0.21, "Ge15": -0.17, "Si145": 0.75, "H150": -0.11, "mean of all atoms": 0.04}, "gap_eV": {"r²SCAN+rVV10": 0.57, "HSE06-D3(BJ)": 0.93}, "dipole_e_Å": -0.11}, {"state": "the path's end", "is": "a minimum", "energy_eV": -1.94, "lengths_Å": {"Si145–Ge15": 2.37, "H150–Si11": 1.49, "Si145–H150": 4.04}, "stiff_vibrations_per_cm": [1437, 1444, 2160, 2195, 2207, 3007, 3089, 3101], "bonded_neighbours_Å": {"Si11": "H150 1.49, Si27 2.35, Si23 2.35, Si12 2.40", "Ge15": "Si145 2.37, Si31 2.40, Si27 2.41, Si16 2.44", "Si145": "H152 1.49, H151 1.49, C146 1.87, Ge15 2.37", "H150": "Si11 1.49"}, "loewdin_charges_e": {"Si11": 0.16, "Ge15": -0.09, "Si145": 0.65, "H150": -0.04, "mean of all atoms": 0.04}, "moments_muB": {"cell": 0.0, "Si16": -0.56, "Si12": 0.56}, "gap_eV": {"r²SCAN+rVV10": 0.57, "HSE06-D3(BJ)": 0.93}, "dipole_e_Å": -0.1}]}, "structures": {"about": "Positions in Å of the reacting groups and the atoms that hold them, with the vacuum along +z. The slab is periodic in its plane, so two bonded atoms may be printed a cell apart. The minima and saddles are r²SCAN+rVV10's.", "the path's start": "Si11 8.60 7.69 14.69; Si12 10.92 7.68 15.30; Ge15 8.27 11.54 15.38; Si16 10.56 11.52 14.55; Si23 7.81 5.67 13.77; Si27 7.80 9.70 13.79; Si31 7.78 13.36 13.80; Si145 7.75 8.21 17.61; C146 6.09 8.98 17.81; H147 5.29 8.25 17.70; H148 6.01 9.43 18.81; H149 5.95 9.78 17.08; H150 7.74 7.53 16.21; H151 8.89 9.15 17.61; H152 8.02 7.04 18.48", "the saddle": "Si11 8.56 7.80 14.82; Si12 10.93 7.73 15.31; Ge15 8.31 11.34 15.18; Si16 10.65 11.48 14.52; Si23 7.79 5.74 13.90; Si27 7.81 9.62 13.58; Si31 7.75 13.34 13.86; Si145 7.57 9.76 17.46; C146 5.79 10.31 17.29; H147 5.28 9.72 16.52; H148 5.26 10.14 18.23; H149 5.72 11.36 17.02; H150 8.01 8.60 16.20; H151 8.46 10.67 18.21; H152 7.59 8.51 18.28", "the path's end": "Si11 8.36 7.66 14.98; Si12 10.76 7.69 14.94; Ge15 8.41 11.53 15.07; Si16 10.85 11.56 14.93; Si23 7.80 5.70 13.80; Si27 7.79 9.60 13.77; Si31 7.78 13.43 13.75; Si145 7.45 11.61 17.24; C146 5.59 11.52 17.10; H147 5.28 10.60 16.61; H148 5.12 11.56 18.09; H149 5.21 12.37 16.52; H150 7.85 7.68 16.39; H151 7.88 12.88 17.88; H152 7.98 10.47 18.03"}, "notes_on_the_results": {"doubts": ["A further relaxation, which began with an unpaired electron on each lone dangling bond, lowered the path's end by 0.18 eV in r²SCAN+rVV10, and the values use that form. The way to it wasn't calculated, and any other state with two such bonds may be too high by about as much."]}, "run_times": ["relaxations with the learned potential PET-MAD and D3(BJ) (144 atoms): 31 s on 8 vCPUs (Intel Xeon).", "r²SCAN+rVV10 relaxation in our DFT code, with the learned potential PET-MAD choosing the steps, 8 runs (144 to 154 atoms): 48 to 297 s each on 16 vCPUs (AMD EPYC, Intel Xeon).", "r²SCAN+rVV10 single point in our DFT code, with a search for lower electronic states, 10 runs (144 to 152 atoms): 135 to 585 s each on 16 vCPUs (AMD EPYC, Intel Xeon).", "search for the step's paths with the learned potential PET-MAD and D3(BJ) (152 atoms): 4,362 s on 16 vCPUs (AMD EPYC).", "r²SCAN+rVV10 relaxation of a molecule in our DFT code, with the learned potential PET-MAD choosing the steps (8 atoms): 19 s on 8 vCPUs (AMD EPYC).", "r²SCAN+rVV10 single point of a molecule in our DFT code, with a search for lower electronic states (8 atoms): 18 s on 8 vCPUs (AMD EPYC).", "r²SCAN+rVV10 search for saddles and their ends in our DFT code, with the learned potential PET-MAD choosing the steps (152 atoms): 617 s on 16 vCPUs (AMD EPYC).", "rev-vdW-DF2 single point of a molecule in our DFT code, with a search for lower electronic states (8 atoms): 14 s on 8 vCPUs (AMD EPYC).", "RPBE single point of a molecule in our DFT code, with a search for lower electronic states (8 atoms): 9 s on 8 vCPUs (AMD EPYC).", "HSE06-D3(BJ) single point of a molecule in our DFT code, with a search for lower electronic states (8 atoms): 14 s on 8 vCPUs (AMD EPYC).", "rev-vdW-DF2 single point in our DFT code, with a search for lower electronic states (144 atoms): 75 s on 16 vCPUs (AMD EPYC).", "RPBE single point in our DFT code, with a search for lower electronic states (144 atoms): 50 s on 16 vCPUs (AMD EPYC).", "HSE06-D3(BJ) single point in our DFT code, with a search for lower electronic states (144 atoms): 21 s on one H200.", "rev-vdW-DF2 single points on 3 structures in our DFT code, with a search for lower electronic states (152 atoms): 710 s on 16 vCPUs (AMD EPYC).", "RPBE single points on 3 structures in our DFT code, with a search for lower electronic states (152 atoms): 641 s on 16 vCPUs (Intel Xeon).", "HSE06-D3(BJ) single points on 3 structures in our DFT code, with a search for lower electronic states (152 atoms): 3,034 s on 16 vCPUs (AMD EPYC).", "r²SCAN+rVV10 force constants by finite differences in our DFT code, 4 runs (144 to 152 atoms): 429 to 7,446 s each on 16 vCPUs (AMD EPYC).", "r²SCAN+rVV10 force constants by finite differences in our DFT code (8 atoms): 98 s on 8 vCPUs (AMD EPYC)."]}